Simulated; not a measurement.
{"formula": "Zr2SeS3", "space_group": "C2/m", "property": "point defect", "of": {"defect": "S vacancy", "site": ["S", "4i", 0.3677, 0, 0.0549]}, "method": {"name": "HSE06 supercell at one k-point, with the atoms held where r²SCAN+rVV10 left them after a search in PBEsol, and corrected for its size", "program": "VASP 6.6.1, with our DFT code for the band gap and the permittivities, and pydefect 0.10.1 for the correction", "known_error": "Seven anion vacancies' levels were 0.5 eV from measured ones on average."}, "notes": ["A shallow level's depth isn't the hybrid's own, since the model takes its mass and permittivity from the study in r²SCAN."], "caution": "Some of these results are doubtful; see the notes after them.", "values": {"host_band_gap_eV": 1.34, "stable_charges": [2, 1, 0], "further_charges_may_be_stable": true, "transition_levels": [{"charges": "+2/+1", "above_valence_band_eV": 1.29, "below_conduction_band_eV": 0.05, "kind": "shallow donor"}, {"charges": "+1/0", "above_valence_band_eV": 1.33, "below_conduction_band_eV": 0.01, "kind": "shallow donor"}]}, "structure": {"cell": {"a": 16.075, "b": 3.707, "c": 12.832, "beta": 130.54}, "sites": [["Zr", "4i", 0.2457, 0, 0.1206], ["Zr", "4i", 0.2528, 0, 0.626], ["Se", "4i", 0.1209, 0, 0.6865], ["S", "4i", 0.1314, 0, 0.1949], ["S", "4i", 0.3677, 0, 0.0549], ["S", "4i", 0.3662, 0, 0.5518]], "relaxed_in": "r²SCAN+rVV10", "starting_structure": "a calculated one from the Alexandria database"}, "ground_state": {"method": "r²SCAN+rVV10", "program": "our DFT code", "energy_above_hull_meV_per_atom": 10, "magnetic_order": "none"}, "notes_on_the_results": {"notes": ["Charges from +2 to 0 were calculated, in a supercell of 48 atoms whose images lie 9.8 Å apart. There, at one mean-value k-point, away from Γ, VASP relaxed seven defect structures with PBEsol, and then, with r²SCAN+rVV10, the best at each charge that the defect held. A relaxation stops, often at its first step in the second functional, once it is predicted to gain under 4 meV more in the first or 8 meV in the second, and that gain is counted. One that runs out of steps may have up to 50 meV left. The size correction (after Kumagai and Oba) uses a static permittivity of 5 to 46 by axis. Of three sites it is on the one that is lowest at a charge of +2, by 0.02 and 0.10 eV in PBEsol. Its other charges were started only there, and on another site its levels may differ.", "VASP then ran HSE06 on two of the defect's structures and on the perfect cell, with the atoms held. Those are the states that were stable in r²SCAN or might become so, and the hybrid hasn't tested any other charge. The valence-band top is the perfect cell's highest level, moved by r²SCAN's step from its k-point to the true top, and the gap of 1.3 eV is HSE06's by our DFT code.", "As the Fermi level rises through the gap, the defect's charge goes from +2 to +1, then 0. (+2/+1) is shallow: no deeper state of its electron was found, and a hydrogen-like model with a calculated band mass of 0.51 free-electron masses binds it by roughly 0.054 eV. (+1/0) is shallow: no deeper state of its electron was found, and a hydrogen-like model with a calculated band mass of 0.51 free-electron masses binds it by roughly 0.014 eV. No negative state was found to be stable in the gap.", "Counting from the valence-band top, the study from r²SCAN+rVV10's energies, in the same gap, has (+2/+1) shallow, about 0.054 eV from the conduction-band bottom by a hydrogen-like model; (+1/0) shallow, about 0.014 eV from the conduction-band bottom by a hydrogen-like model.", "At a charge of +2, its 3 nearest Zr (at first 2.55 to 2.59 Å away) move about 0.4 Å outwards.", "In HSE06 some of the charge is in a band at a charge of +1, so that state is left out.", "No run was made at a negative charge, since the search stops where PBEsol shows no level of the defect's own for more electrons, so such a state isn't ruled out.", "These further numbers aren't settled. A state at a charge of +1 isn't counted, since some of the charge is in a band. If it is counted, then by HSE06's own states, at +2 and +1, (+2/+1) lies 0.01 eV inside the conduction band. The energy of so spread an electron depends on the cell. At its one k-point, the perfect crystal's lowest empty level lies 0.26 eV above the conduction-band bottom, and the electron gains up to 0.11 eV by exchange with itself.", "The remaining notes are on the crystal's structure and ground state.", "At its size, the gap in r²SCAN+rVV10 is typically 20 to 40% too narrow, by our tests, and can be under half the real one."]}, "run_times": {"this_property": ["Our DFT code, r²SCAN single point, 2 runs (12 atoms): 14 s (36 k-points) and 24 s (135 k-points) on 4 vCPUs (AMD EPYC).", "Our DFT code, r²SCAN single point with band energies, 2 runs (12 atoms, 80 k-points): 9 s (bands at 69 k-points) and 15 s (bands at 157 k-points) on 16 vCPUs (AMD EPYC).", "Our DFT code, HSE06 single point with band energies (12 atoms, 60 k-points, bands at 4 k-points): 2.8 min on 16 vCPUs (AMD EPYC).", "Our DFT code, r²SCAN single point with band energies (12 atoms, 81 k-points, bands at 4 k-points): 12 s on 4 vCPUs (AMD EPYC).", "Our DFT code, r²SCAN DFPT Γ-point phonons, permittivity and Born charges with their ground state (12 atoms, 80 k-points, 320-point k-mesh for the density and further k-points of its own for the field's response): 2.5 min on 16 vCPUs (AMD EPYC).", "pydefect, finite-size charge corrections, 8 runs: 3 to 4 s each on 4 vCPUs (AMD EPYC), summing to 25 s.", "Its runs, timed or not, include those on the perfect crystal, and the semilocal search for the defect's structures."]}}